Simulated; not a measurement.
{"formula": "La2NiRu", "space_group": "Amm2", "property": "Mössbauer parameters", "of": {"nucleus": "99Ru"}, "method": {"name": "r²SCAN", "program": "dft", "known_error": "In our tests its isomer shifts missed 11 measured ones by 0.06 mm/s on average, of a range of 1.9."}, "notes": ["The parameters are for atoms at rest. Velocities are for the γ ray of 89.4 keV. The coupling is eQVzz, for the excited level's tabulated quadrupole moment Q of +231 mb (Stone, IAEA, INDC(NDS)-0833, 2021).", "The isomer shift is against Ru metal, from the density at the nucleus by a straight line that is fitted to the measured shifts of 11 sites. Four of those are complex ions, which we calculated in salts of our own choice. We haven't compared this nucleus's calculated couplings with measured ones."], "structure": {"cell": {"a": 4.026, "b": 3.986, "c": 11.518}, "sites": [["La", "2a", 0, 0, 0], ["La", "2b", 0.5, 0, 0.2756], ["Ni", "2a", 0, 0, 0.7061], ["Ru", "2b", 0.5, 0, 0.5645]], "relaxed_in": "r²SCAN", "starting_structure": "a calculated one from the Open Quantum Materials Database"}, "values": {"sites": {"Ru": {"isomer_shift_mm_per_s": 0.06, "quadrupole_coupling_mm_per_s": 0.28, "Vzz_1e21_V_per_m2": 3.67, "asymmetry": 0.54, "Vzz_axis": "along b"}}}, "ground_state": {"method": "r²SCAN", "program": "dft", "energy_above_hull_meV_per_atom": 62, "magnetic_order": "none"}, "notes_on_the_results": {"notes": ["By Löwdin's projections, Ru's d orbitals hold 7.59 electrons, and dxy + dx²−y² − (dxz + dyz)/2 − dz² is −0.11, with z along the axis of Vzz. These counts move charge from anions to cations, so they compare only between sites with like neighbours, and to about 0.03 electron. A positive imbalance makes Vzz more positive, but uneven p orbitals, which aren't counted, often outweigh it.", "The remaining notes are on the crystal's structure and ground state.", "Another structure of this formula, one from Alexandria in space group P2_1/m, lies 18 meV per atom below the crystal."]}, "run_times": {"this_property": ["r²SCAN single point with electric field gradients, 2 runs (4 atoms): 34 s (4,200 k-points) and 57 s (11,172 k-points) on 16 vCPUs (AMD EPYC).", "r²SCAN single point (4 atoms, 2,304 k-points): 76 s on 4 vCPUs (AMD EPYC).", "Together these used 29 vCPU-minutes."]}}